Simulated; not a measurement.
{"formula": "AgIrCl2F4", "space_group": "C2/m", "property": "band gap", "method": {"name": "HSE06, without phonons or spin–orbit coupling", "program": "dft", "known_error": "In our one test on a magnet of a 4d or 5d metal HSE06's gap was about 2 eV wider than the measured one, and in 44 magnetic insulators of 3d metals it missed by 0.7 eV on average."}, "notes": ["The least direct gap is taken within one spin.", "HSE06's band edges were sought on its k-mesh, at points where the ground state's bands lie at or near their edges, and where its own levels pointed to a narrower gap. So a place that symmetry doesn't fix is usually taken from those bands, and is only rough.", "HSE06 with spin–orbit coupling isn't set up here for magnets.", "Spin–orbit coupling, which is left out, may change this gap.", "An atomic sphere holds only a third to three quarters of a 4d or 5d ion's spin.", "Coordinates of k are in the reciprocal axes of the conventional cell.", "The remaining notes are on the crystal's structure and ground state.", "Without a U, r²SCAN can turn an insulating oxide or halide with moments into a metal.", "The magnetic orders were compared without spin–orbit coupling, which is strong on Ir, and can change which is lowest.", "r²SCAN can give a metal moments that are too large, or that the real one lacks, and can choose the wrong order."], "caution": "The crystal's structure or ground state is in some doubt; see the notes after the results.", "values": {"band_gap_eV": 0.14, "gap_type": "indirect", "valence_top_at": "near k = (0.27, 0.13, −0.22)", "conduction_bottom_at": "zone-boundary point k = (0, 0, 0.5)", "least_direct_gap_eV": 0.42, "least_direct_gap_at": "near k = (0.11, 0.19, −0.2)", "band_gap_with_spin_orbit_eV": null, "sizes_of_the_largest_moments_within_atomic_spheres_μB": {"Ir": 0.89, "F": 0.1, "Cl": 0.1}}, "structure": {"cell": {"a": 9.154, "b": 6.703, "c": 5.058, "beta": 118.6}, "sites": [["Ag", "2a", 0, 0, 0], ["Ir", "2d", 0, 0.5, 0.5], ["Cl", "4i", 0.2519, 0, 0.5087], ["F", "8j", 0.0809, 0.2966, 0.7997]], "relaxed_in": "r²SCAN", "starting_structure": "a calculated one, made by putting other elements into a structure from the Materials Project or the Crystallography Open Database and relaxing it with the learned potential PET-OMat"}, "ground_state": {"method": "r²SCAN", "program": "dft", "energy_above_hull_meV_per_atom": 0, "band_gap_eV": 0.0, "band_gap_with_spin_orbit_eV": 0.0, "magnetic_order": "ferromagnetic", "kind_of_order_is_decided_in_this_method": false}, "notes_on_the_results": {"notes": ["Both edges belong to the minority spin.", "The remaining notes are on the crystal's structure and ground state.", "The crystal's relaxation began in space group P-1 with 8 atoms in the primitive cell, and ended within 0.03 Å of the higher symmetry of space group C2/m.", "The magnetic order is undecided, since the lowest states are too close to rank with confidence."]}, "run_times": {"this_property": ["HSE06 single point with band energies, 4 runs (8 atoms, 150 k-points, spin-polarised): from 1.8 min to 2.4 min (both of those: bands at 18 k-points) on 16 vCPUs (AMD EPYC), summing to 8.0 min.", "PBEsol+U single point, 3 runs (8 atoms, 3×3×3 k-mesh, spin-polarised): 4 to 8 s each on 4 vCPUs, summing to 17 s.", "PBEsol+U search for the lowest filling of the orbitals (8 atoms, 3×3×3 k-mesh, spin-polarised, light settings): 41 s on 4 vCPUs (Intel Xeon).", "PBEsol+U single point, 2 runs (8 atoms, 3×3×3 k-mesh, spin-polarised): 11 to 12 s each on 4 vCPUs (Intel Xeon).", "Together these used 2.2 vCPU-hours."]}}